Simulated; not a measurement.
{"formula": "Y6SbTe5", "space_group": "C2/m", "property": "orbital make-up of the electronic states", "method": {"name": "r²SCAN+rVV10, with Löwdin's projections of the states", "program": "our DFT code", "known_error": "In our tests on 61 crystals, our DFT code and VASP agreed within 0.05 eV on a centre and 1 point on a share nine times in ten, but another choice of orbitals often changes a share by 10 to 60% of itself, and typically moves a centre by 0.1 eV, or by 0.3 for an early metal's d and 0.7 for a metal's p."}, "notes": ["Our DFT code projects the states on free atoms' orbitals, made orthogonal by Löwdin's method, and our own script averages over energy, so counts and shares are approximate.", "A shell's centre is the mean energy of the middle 80% of its filled states, over all its element's atoms, and its marks are the means around their 10% and 90% points. Its count includes its share of the bonds, so a formally empty shell has one too.", "Energies are from the Fermi level, and states are counted down to −17 eV. A shell may have gaps between its marks, so its centre is a mean and needn't be a level. Weight in a distant band can pull a mark far out, and the centre too.", "Densities of states are of both spins, and are converged to about 5%, except beside narrow peaks and in dips. Those at the Fermi level are averaged over about 0.1 eV, so beside a steep edge they take in its tail.", "The rest of the states lies in shells that aren't named, such as most elements' outer s, or in no orbital, as between the atoms. Most metals' empty p shells aren't projected on, so their neighbours' counts and shares take in part of that weight.", "The d shell of Y is wide enough to take in part of the neighbours' states, so its weight in the filled states and at the Fermi level can be too high.", "These states are calculated without spin–orbit coupling, which would split Sb 5p and Te 5p."], "structure": {"cell": {"a": 7.541, "b": 13.074, "c": 7.508, "beta": 109.6}, "sites": [["Y", "4i", 0.2436, 0, 0.754], ["Y", "8j", 0.2445, 0.1627, 0.2438], ["Sb", "2a", 0, 0, 0], ["Te", "2d", 0, 0.5, 0.5], ["Te", "4g", 0, 0.3337, 0], ["Te", "4h", 0, 0.1696, 0.5]], "relaxed_in": "r²SCAN+rVV10", "starting_structure": "a calculated one from the Alexandria database"}, "values": {"filled_shells": {"Y 4d": {"electrons_per_atom": 2.2, "centre_eV": null, "lower_mark_eV": null, "upper_mark_eV": -0.3}, "Sb 5s": {"electrons_per_atom": 1.5, "centre_eV": -10.28, "lower_mark_eV": -10.3, "upper_mark_eV": -9.6}, "Sb 5p": {"electrons_per_atom": 3.9, "centre_eV": -3.3, "lower_mark_eV": -5.0, "upper_mark_eV": -2.7}, "Te 5s": {"electrons_per_atom": 1.6, "centre_eV": -12.95, "lower_mark_eV": -13.3, "upper_mark_eV": -12.7}, "Te 5p": {"electrons_per_atom": 4.5, "centre_eV": -4.64, "lower_mark_eV": -5.8, "upper_mark_eV": -3.5}}, "states_at_the_fermi_level_per_eV_per_atom": 0.5, "mean_states_per_eV_per_atom_in_ranges_from_the_fermi_level": {"−1.5 to 0 eV": 0.27, "−0.3 to 0 eV": 0.45, "0 to 0.3 eV": 0.53, "0 to 1.5 eV": 0.88}, "shares_at_the_fermi_level_percent": {"Y 4d": 84, "Te 5p": 6, "Sb 5p": 1, "Te 5s": 1, "the rest": 7}, "states_at_the_fermi_level_per_eV_per_atom_of_its_element": {"Y 4d": 0.84, "Sb 5s": 0.006, "Sb 5p": 0.078, "Te 5s": 0.008, "Te 5p": 0.076}}, "ground_state": {"method": "r²SCAN+rVV10", "program": "our DFT code", "energy_above_hull_meV_per_atom": 17, "magnetic_order": "none"}, "notes_on_the_results": {"notes": ["Part of Y 4d lies far down, among the s bands, which pull its lower mark down to −9.1 eV, and can pull its centre too, which comes out at −3.36 eV, so neither is given as a value.", "Within 1.5 eV of the Fermi level the density of states, per eV and atom and averaged over about 0.1 eV, is highest (1.46) at the upper end of that range. Within 1.5 eV of the Fermi level it is lowest (0.078) at the lower end of that range."]}, "run_times": {"this_property": ["Our DFT code, r²SCAN+rVV10 single point with density of states (12 atoms, 180 k-points, 1,210-point k-mesh for the density of states): 63 s on 16 vCPUs (AMD EPYC)."]}}